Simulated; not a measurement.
{"formula": "Sr2NiRh", "space_group": "Amm2", "property": "magnetocrystalline anisotropy and orbital moments", "method": {"name": "r²SCAN with spin–orbit coupling, in the projected form, by second variation, summed by tetrahedra, without the spins' canting", "program": "dft", "known_error": "On 20 ferromagnetic metals in our tests, given their measured structures and orders, it had the measured easy direction for 16 and the anisotropy constant within a factor of two for 10, but another order can reverse its sign. r²SCAN has no unique form for spins that can tilt. On 60 random magnets with small cells, in the DFT code but with smearing, older PAW data and coarser k-meshes, the spin–orbit part in its multicollinear form, which we trust less, differed from the projected form's by a median of 21%, and had the other sign for 6."}, "notes": ["The anisotropy is for 0 K, and includes the dipolar energy. We haven't tested the orbital moments against measurements."], "caution": "The crystal's structure or ground state is in some doubt; see the notes after the results.", "values": {"anisotropy_constant_MJ_per_m3": 0.18, "anisotropy_energy_meV_per_magnetic_atom": 0.061, "easy_axis": "a", "hard_axis": "c", "direction_is_clear_of_the_k_point_error": true, "orbital_moments_μB": {"spins along a": {"Ni": 0.032, "Rh": 0.027}, "spins along b": {"Ni": 0.032, "Rh": 0.021}}}, "structure": {"cell": {"a": 4.352, "b": 4.64, "c": 10.516}, "sites": [["Sr", "2a", 0, 0, 0], ["Sr", "2b", 0.5, 0, 0.2896], ["Ni", "2a", 0, 0, 0.6848], ["Rh", "2b", 0.5, 0, 0.607]], "relaxed_in": "r²SCAN", "starting_structure": "a calculated one from the Alexandria database"}, "ground_state": {"method": "r²SCAN", "program": "dft", "energy_above_hull_meV_per_atom": 43, "magnetic_order": "antiferromagnetic"}, "notes_on_the_results": {"notes": ["In the calculated order, spins are parallel out to 4.35 Å, and opposed in all of the Ni–Ni pairs at 4.64 Å and in all of the Rh–Rh pairs at 4.64 Å. The real crystal's pattern can be another.", "Spin–orbit coupling is added to the collinear state by second variation. In r²SCAN the spin moments within atomic spheres are Ni ±0.50, Rh ±0.29 μB. The magnetic atoms are taken to be those of Ni and Rh.", "The easiest direction is a. Spins along b cost 0.061 meV per magnetic atom more, and along c, the hardest, 0.105. The barrier between the first two is K = 0.183 MJ/m³, to within about 0.009 from the k-points and how they are summed. The order has less symmetry than the crystal, and this is for the domain whose spins are reversed by the shortest step along [011] and kept by that along [0 1 −1].", "In meV per magnetic atom, the energy along b less that along a is made of +0.055 from spin–orbit coupling in second variation with smearing, +0.004 from removing the smearing and +0.002 from the dipolar fields between the atoms (without a sample's shape). Half the change in each element's spin–orbit energy is Sr −0.001, Ni +0.012, Rh +0.044. That splits what two elements cause together equally between them, and would add up to the first part if second order were exact.", "Orbital moments are means over a site's atoms, projected on orthogonalised (Löwdin) atomic orbitals, in second variation, and positive where parallel to the atom's spin.", "The dipolar part is summed over the spin density of the run without spin–orbit coupling. It leaves out each atom's field on itself, taking an atom to be all the points that lie nearest to it.", "In its projected form, r²SCAN sees the spin density only along the direction that is being tested, so a tilt of the spins away from that direction has no exchange field. Symmetry lets the spins cant when they lie along some of these directions. The projected form leaves out the energy of that canting, which can exceed the whole anisotropy, and reverse its sign.", "The finest k-mesh has 1,600 points. The directions' energies are summed on it by tetrahedra, which have no smearing but converge more slowly with the k-mesh. The density, the spin and orbital moments and the elements' shares have a Gaussian smearing of 0.1 eV. The PAW data and the cutoff, of 528 eV, are the defaults of the DFT code.", "The remaining notes are on the crystal's structure and ground state.", "The crystal lies 43 meV per atom above another structure of this formula, one from Alexandria in space group R3m.", "DFT often gives a metal weak moments that the real one lacks, so this one's may not be real."]}, "run_times": {"this_property": ["r²SCAN single point (8 atoms, 200 k-points, spin-polarised): 36 s on 8 vCPUs (Intel Xeon).", "NumPy and SciPy, dipolar sum over the spin density: 3 s on 8 vCPUs (Intel Xeon).", "r²SCAN single point with force-theorem magnetic anisotropy, continued from the converged state (8 atoms, 200 k-points, 1,600-point k-mesh for the non-self-consistent bands, spin-polarised): 8.5 min on 8 vCPUs (Intel Xeon).", "Together these used 73 vCPU-minutes."]}}